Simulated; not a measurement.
{"formula": "Ba3Au3Zn", "space_group": "C2/m", "property": "plasma frequency and Fermi velocity", "method": {"name": "r²SCAN", "program": "The DFT code and BoltzTraP2 26.3.1", "known_error": "In our tests on 28 metals, its plasma frequencies missed the measured ones by 13% in the median and were mostly too high, most of all in the magnets Fe and FeSn, at 1.7 and 2.6 times the measured."}, "notes": ["BoltzTraP2 interpolated the bands from 2998 irreducible k-points. The sums over the Fermi surface are at 300 K, without spin–orbit coupling. The plasma frequency is Drude's, unscreened. All electrons are taken to have one mean free path λ, which isn't calculated. Correlations that make electrons heavier are left out."], "structure": {"cell": {"a": 12.142, "b": 4.547, "c": 16.82, "beta": 108.79}, "sites": [["Ba", "4i", 0.0338, 0, 0.2737], ["Ba", "4i", 0.1705, 0, 0.5794], ["Ba", "4i", 0.3283, 0, 0.9007], ["Au", "4i", 0.0624, 0, 0.9382], ["Au", "4i", 0.319, 0, 0.2573], ["Au", "4i", 0.454, 0, 0.5745], ["Zn", "4i", 0.3923, 0, 0.1215]], "relaxed_in": "r²SCAN", "starting_structure": "a calculated one from the Alexandria database"}, "values": {"plasma_frequency_eV": 2.47, "rms_fermi_velocity_1e5_m_per_s": 3.35, "resistivity_times_mean_free_path_1e-16_ohm_m2": 30.4, "lowest_plasma_frequency_eV": 2.07, "highest_plasma_frequency_eV": 2.88, "resistivity_times_mean_free_path_along_best_axis_1e-16_ohm_m2": 24.0, "resistivity_times_mean_free_path_along_worst_axis_1e-16_ohm_m2": 38.3}, "ground_state": {"method": "r²SCAN", "program": "dft", "energy_above_hull_meV_per_atom": 13, "magnetic_order": "none"}, "notes_on_the_results": {"notes": ["The plasma frequency is 2.88 eV along c, 2.38 along b and 2.07 normal to the bc plane, with a root mean square of 2.47. On their own k-mesh, these sums have 0.65 states per eV and atom at the Fermi level.", "The resistivity times λ is 24.0 × 10⁻¹⁶ Ω m² at 6° from c, 32.4 along b and 38.3 at 6° from the normal to the bc plane, with a harmonic mean of 30.4."]}, "run_times": {"this_property": ["r²SCAN single point with band energies, 13 runs (14 atoms, 120 k-points): from 20 s (bands at 148 k-points) to 77 s (bands at 749 k-points) on 16 vCPUs (AMD EPYC), summing to 12 min.", "BoltzTraP2, band interpolation and Boltzmann transport, 5 runs (14 atoms): from 3 s (8 bands, 58 irreducible k-points) to 55 s (9 bands, 2,998 irreducible k-points) on 4 vCPUs (AMD EPYC), summing to 71 s.", "Together these used 3.2 vCPU-hours."]}}